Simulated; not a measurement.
{"material": "amorphous Ta₆₃Al₂₄La₁₃ oxide", "nominal_atomic_percent": {"Al": 7.67, "La": 4.15, "O": 68.05, "Ta": 20.13}, "how_its_cells_were_made": "The learned potential PET-MAD-S 1.6 cooled 6 melts of about 100 atoms (starting temperature 4000 to 4400 K) at 88 to 96 K/ps, with its pressure corrected to DFT's, to 45% of their starting temperature, and then to 300 K in a few ps. VASP, in r²SCAN+rVV10 without spin, then relaxed each glass's atoms and volume at 0 K. Springs kept the hot anions from pairing. So fast a quench leaves more disorder than a real glass has, and the composition may really crystallise or unmix.", "cell": "Number 4 of 6. One cell's values scatter about the glass's.", "atoms_in_the_cell": {"Al": 8, "La": 4, "O": 68, "Ta": 20}, "structure": {"method": "A learned potential's quench, last relaxed in r²SCAN+rVV10 by our DFT code.", "cubic_cell_side_angstrom": 11.131, "positions_angstrom": {"Al": [[11.06, 2.79, 7.16], [2.29, 2.01, 9.44], [3.85, 8.02, 5.14], [0.19, 1.15, 4.58], [9.21, 3.21, 4.39], [2.97, 5.81, 6.36], [6.58, 11.01, 9.32], [6.04, 2.52, 1.4]], "La": [[8.94, 6.45, 10.48], [4.99, 7.41, 0.33], [3.45, 9.42, 8.06], [0.36, 0.87, 1.11]], "O": [[5.08, 4.56, 9.1], [8.04, 6.31, 4.35], [4.95, 7.56, 8.98], [1.13, 10.32, 7.75], [7.31, 7.82, 0.74], [2.97, 7.59, 6.61], [3.65, 2.16, 8.39], [9.62, 3.49, 6.21], [5.27, 4.05, 1.73], [3.07, 0.49, 5.08], [2.35, 8.51, 9.99], [10.5, 7.9, 9.0], [7.56, 1.28, 8.8], [6.89, 1.7, 2.69], [9.95, 7.0, 6.53], [10.39, 4.61, 4.01], [9.43, 4.14, 11.1], [4.87, 11.02, 9.89], [7.76, 7.62, 8.68], [8.14, 8.93, 2.83], [9.42, 10.12, 8.07], [3.34, 6.32, 1.82], [0.89, 1.76, 8.42], [2.36, 0.72, 10.61], [0.17, 3.04, 1.54], [9.47, 11.04, 1.54], [5.72, 7.75, 5.22], [8.37, 3.6, 8.52], [7.25, 0.6, 6.14], [9.79, 1.6, 4.15], [4.44, 9.59, 5.94], [7.59, 2.86, 5.14], [6.15, 10.08, 7.86], [5.64, 4.69, 4.41], [1.22, 5.43, 5.95], [2.85, 8.72, 3.78], [2.67, 5.32, 8.16], [4.72, 1.39, 1.19], [0.18, 10.25, 10.27], [9.83, 8.5, 0.35], [3.01, 3.8, 3.39], [2.46, 10.84, 1.9], [0.45, 7.34, 4.11], [6.72, 5.86, 10.28], [0.67, 5.66, 2.1], [0.03, 4.23, 8.27], [7.96, 8.82, 6.11], [6.11, 10.67, 4.24], [7.11, 2.48, 0.06], [0.54, 10.53, 4.33], [0.99, 2.26, 5.77], [0.58, 6.3, 10.49], [1.99, 3.53, 10.28], [9.1, 6.18, 1.77], [4.73, 2.15, 4.55], [7.33, 5.77, 7.04], [4.87, 5.61, 6.8], [5.85, 6.62, 2.6], [1.54, 1.56, 3.43], [10.02, 1.41, 10.21], [4.59, 9.47, 1.03], [9.85, 1.39, 7.38], [8.7, 3.58, 2.67], [6.11, 2.85, 7.12], [7.46, 10.33, 10.69], [3.42, 6.29, 4.47], [3.23, 3.79, 6.1], [1.19, 8.26, 1.31]], "Ta": [[10.93, 0.08, 8.61], [6.42, 1.42, 4.41], [7.69, 7.14, 2.58], [0.59, 8.36, 10.5], [10.14, 4.38, 1.87], [1.7, 7.06, 2.61], [8.09, 2.31, 7.04], [1.31, 4.95, 9.34], [6.47, 6.03, 5.41], [6.37, 9.86, 5.99], [10.85, 6.03, 5.19], [6.08, 6.16, 8.56], [9.1, 8.33, 7.61], [8.48, 9.64, 0.98], [2.79, 2.45, 4.72], [4.38, 5.07, 3.0], [3.92, 11.1, 0.41], [4.53, 3.59, 7.61], [8.59, 2.61, 10.12], [2.29, 10.56, 3.76]]}}, "density": {"method": "The volume that VASP's r²SCAN+rVV10 gave after the learned potential's quench.", "known_error": "It was 4% from the measured density (root mean square) in 45 oxide glasses and dense films.", "g_per_cm3": 6.6}, "thermal_conductivity": {"method": "Calculated by the harmonic theory of Allen and Feldman, in r²SCAN+rVV10 without spin, by our plane-wave PAW DFT code. That relaxed the cell's atoms again at its volume, to 0.003 eV/Å, and found its force constants by perturbation theory, at 500 eV and Γ. They were interpolated to 4×4×4 wavevectors, with the long-ranged forces of the Born charges. A mode's diffusivity sums its couplings to the others by the heat flux, and we gave that sum's delta function a Gaussian's standard deviation of 1.1 meV, which is four spacings of the lower half of the modes. The modes have Bose–Einstein statistics, and the structure is frozen at every temperature. Anharmonicity, the long free paths of sound waves, any electrons' heat and a film's interfaces are left out.", "known_error": "It usually reads low, and it failed its check on films. For about 55 bulk oxide glasses at room temperature, it gave a median 0.8 of the measured value, and 0.65 to 1.1 for eight in ten. About a quarter of those were measured as diffusivities, which we multiplied by our own heat capacities. For 19 oxide and nitride films the median was 0.8 too, but that range was 0.5 to 1.6, and it predicted the changes between one laboratory's films no better than assuming none. In–Zn and In–Ga–Zn oxides read 0.45 to 0.75, and no oxide of Hf or Zr could be checked. Other temperatures are nearly unchecked, and the cold values can be much lower still, as Si₃N₄'s was at 100 K.", "at_300_k_w_per_m_k": 0.64, "along_x_y_and_z_at_300_k_w_per_m_k": [0.659, 0.616, 0.644], "by_temperature_w_per_m_k": {"100 K": 0.339, "150 K": 0.451, "200 K": 0.533, "250 K": 0.594, "300 K": 0.64, "400 K": 0.699, "500 K": 0.734, "600 K": 0.756}}, "dielectric_response": {"method": "Perturbation theory in r²SCAN+rVV10 by our DFT code, on a shifted 2×2×2 mesh, with the ions' part from the harmonic modes at Γ. One soft mode can dominate that part in a cell.", "known_error": "These weren't themselves checked against measurements. In 356 oxide cells both constants were a median 2% above those of a method in VASP, whose static constant erred by about 25% against measured oxides. That one was 1.6 to 1.8 times too high for five of nine films with much La or Zr, and only 0.4 to 0.6 of the four highest measured constants, those of Nb₂O₅, SrTa₂O₆, LaLuO₃ and a bismuth borate.", "electronic_dielectric_constant": 3.79, "static_dielectric_constant": 14.1, "mean_born_charges_e": {"Al": 3.11, "La": 4.32, "O": -2.23, "Ta": 5.47}}, "run_times": ["r²SCAN+rVV10 relaxation, perturbation theory with a field and Allen–Feldman sums in our DFT code (100 atoms): 565 s on 16 vCPUs (AMD EPYC)."]}